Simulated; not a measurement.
{"formula": "C16H30N2NiO10", "space_group": "P-1", "property": "band gap", "method": {"name": "HSE06, without phonons or spin–orbit coupling", "program": "dft", "known_error": "In our tests on 44 magnetic insulators of 3d metals, HSE06 missed the measured gap, mostly an edge of absorption, by 0.7 eV on average, and was usually too wide."}, "notes": ["The least direct gap is taken within one spin.", "HSE06's band edges were sought on its k-mesh, at points where the ground state's bands lie at or near their edges, and where its own levels pointed to a narrower gap. So a place that symmetry doesn't fix is usually taken from those bands, and is only rough.", "Excitations within a partly filled d shell can absorb light far below this gap.", "Coordinates of k are in the reciprocal axes of the conventional cell.", "The remaining notes are on the crystal's structure and ground state.", "r²SCAN+rVV10 can choose the wrong magnetic order, or give one to a crystal that really has none."], "caution": "The crystal's structure or ground state is in some doubt; see the notes after the results.", "values": {"band_gap_eV": 4.68, "gap_type": "between opposite spins", "valence_top_at": "near k = (−0.33, 0.33, 0.17)", "conduction_bottom_at": "Γ", "least_direct_gap_eV": 4.69, "least_direct_gap_at": "near k = (−0.38, 0.38, 0.46)"}, "structure": {"cell": {"a": 7.325, "b": 8.119, "c": 8.976, "alpha": 100.46, "beta": 113.4, "gamma": 95.77}, "sites": [["N", "2i", 0.2327, 0.9062, 0.165], ["H", "2i", 0.0732, 0.1243, 0.634], ["H", "2i", 0.1003, 0.2631, 0.8217], ["H", "2i", 0.1125, 0.6453, 0.0816], ["H", "2i", 0.1284, 0.9139, 0.7586], ["H", "2i", 0.1569, 0.3238, 0.2023], ["H", "2i", 0.2093, 0.7286, 0.9538], ["H", "2i", 0.2667, 0.8255, 0.3876], ["H", "2i", 0.2443, 0.0404, 0.3934], ["H", "2i", 0.4119, 0.2501, 0.3762], ["H", "2i", 0.3934, 0.6065, 0.3454], ["H", "2i", 0.4081, 0.5355, 0.0844], ["H", "2i", 0.4475, 0.0052, 0.0924], ["H", "2i", 0.4429, 0.2581, 0.8533], ["H", "2i", 0.5081, 0.2955, 0.2332], ["H", "2i", 0.4508, 0.9933, 0.6928], ["Ni", "1a", 0, 0, 0], ["C", "2i", 0.0377, 0.1338, 0.7421], ["C", "2i", 0.0655, 0.6281, 0.5542], ["C", "2i", 0.0716, 0.4971, 0.4209], ["C", "2i", 0.1889, 0.9106, 0.314], ["C", "2i", 0.2384, 0.7319, 0.0841], ["C", "2i", 0.3928, 0.2114, 0.247], ["C", "2i", 0.4184, 0.0279, 0.2038], ["C", "2i", 0.435, 0.6661, 0.1599], ["O", "2i", 0.1348, 0.0201, 0.8399], ["O", "2i", 0.1453, 0.7817, 0.6185], ["O", "2i", 0.1562, 0.4932, 0.3235], ["O", "2i", 0.1944, 0.2302, 0.1372], ["O", "2i", 0.5047, 0.6692, 0.332]], "relaxed_in": "r²SCAN+rVV10", "starting_structure": "a measured one from the Crystallography Open Database"}, "ground_state": {"method": "r²SCAN+rVV10", "program": "dft", "energy_above_hull_meV_per_atom": 196, "band_gap_eV": 2.88, "magnetic_order": "ferromagnetic", "kind_of_order_is_decided_in_this_method": false}, "notes_on_the_results": {"notes": ["The valence top is in the majority spin, and the conduction bottom in the other.", "The remaining notes are on the crystal's structure and ground state.", "Its volume ends 7% smaller than in the measured structure from which it began. The calculation leaves out thermal and zero-point expansion.", "The magnetic order is undecided, since the lowest states are too close to rank with confidence. The spins lie 7.3 Å or more apart and hardly couple, so they would be paramagnetic at all but the lowest temperatures."]}, "run_times": {"this_property": ["HSE06 single point with band energies (59 atoms, 18 k-points, bands at 9 k-points, spin-polarised): 73 s on 16 vCPUs (AMD EPYC)."]}}